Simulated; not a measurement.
{"material": "amorphous SiO₂/largely crystalline HfO₂ with an oxide layer of 50% Ba and 50% La", "family": "dipole layers between amorphous silica and largely crystalline hafnia", "design": {"dopant": "Ba", "codopant": "La", "share": 50}, "added_cations_1e14_per_cm2": {"Ba": 3.63, "La": 3.63}, "method": "Learned potentials made this structure. NEP89 quenched the two films, and PET-MAD relaxed them, and then, with every mass set to 25 u, melted the middle of the stack at 5000 K, held it at 3200 K for 4.5 ps, cooled it to 1400 K in 9 ps and then to 100 K, and relaxed it. r²SCAN at 500 eV (PAW, Γ point, dipole correction) then relaxed it for up to 12 steps, towards 0.12 eV/Å. Atoms tagged 0 stayed where the potentials put them, and those tagged 2 moved as one body. The undoped stacks' and crystalline oxides' values were calculated beforehand in the DFT code, with the same PAW files. A threshold shift is the vacuum step of a blank, which is the same stack with a layer of HfO₂, less this stack's.", "check_against_measurements": "This method missed its check: for six elements, differences between mean shifts were 0.32 V off, where 0.25 was allowed and predicting no change gives 0.44. That supports a large change's direction, and not its size. The other quantities are unchecked. No measured shift was compared for Ba.", "limits": "There is no silicon channel, gate metal or fixed charge, and the layer was put at the interface by hand. The potentials have no explicit long-range electrostatics. PET-MAD's energies favour large dipoles more than r²SCAN's do, so it probably exaggerates differences between layers. The slab's free faces can set its gap. The melt's height is fixed by an assumed volume for each oxide, which the added thickness mostly repeats.", "note": "This is one small glass. Its step scatters from glass to glass by 0.6 to 1.2 V, depending on the layer, so only the mean of many is a prediction. A state's shares are as the DFT code divides it among the atoms, and another division would give other shares.", "zero_of_the_shifts": "The blank only adds HfO₂ to HfO₂, which should shift nothing, yet its vacuum step lies 0.26 ± 0.05 V from that of the stack with no layer, for an unknown cause. So the zero of these shifts is unsure by about that much, and those from the blank were mostly more negative than the measured ones.", "threshold_shift_of_all_cells_V": {"mean": -1.017, "standard_error": 0.071, "cells": 128, "mean_from_the_stack_with_no_layer": -0.752}, "r2SCAN": {"vacuum_step_hafnia_less_silica_eV": -0.671, "slab_gap_eV": 3.552, "highest_filled_state_shares": {"O": 0.9, "Si": 0.0, "Hf": 0.03, "La": 0.06, "Ba": 0.01}, "lowest_empty_state_shares": {"O": 0.48, "Si": 0.0, "Hf": 0.51, "La": 0.01, "Ba": 0.0}, "threshold_shift_V": -0.619, "largest_force_left_eV_per_angstrom": 0.076, "dopants": {"Ba": {"effective_coordination_number": 5.8, "oxygen_bond_angstrom": 2.775, "share_of_its_oxygens_on_Si": 0.65, "share_of_its_oxygens_on_Hf": 0.48}, "La": {"effective_coordination_number": 5.17, "oxygen_bond_angstrom": 2.397, "share_of_its_oxygens_on_Si": 0.24, "share_of_its_oxygens_on_Hf": 0.76}}, "Si_O_Si_bridges": 41, "oxygens_on_one_Si": 14, "O_O_bonds": 0}, "structure_from_the_learned_potentials": {"cell_angstrom": [10.5, 10.5, 30.0], "elements": "O O O Si O Si Si Si Si O O O Si O O Si O O Si O Si O O Si O Si O Si O Si O O O O O Si O O Si O Si O O O O O O Si O O O O O O O Si O Si Si Si Si O Si O O O O O Si O O O O Hf O Hf Hf O O O O O O O O O Hf Hf O O O Hf O Hf O O O O Hf O Hf O O O Hf O Hf Hf O O O O Hf Hf Hf O Hf Hf O Hf O O O Hf Hf Hf O O O Hf O Hf O O O O O O O O Hf O O O La Ba O O O O La O O Ba Ba Ba O La O O La O", "tags": "101001111001011111000011000010001111110101010010000100011110101101010100221221221222211121211122222122112111212212211112111122121221112121111222111111111111111111", "positions_angstrom": [[4.355, 9.012, 9.286], [8.64, 5.703, 7.754], [1.876, 9.728, 9.433], [5.654, 4.928, 6.944], [6.681, 10.021, 9.053], [5.927, 1.949, 9.56], [8.097, 7.96, 13.989], [2.295, 6.318, 11.724], [1.467, 4.735, 9.429], [6.353, 4.644, 8.39], [8.553, 8.902, 7.635], [0.304, 3.843, 10.103], [1.719, 0.686, 8.735], [7.501, 1.789, 9.955], [6.085, 6.073, 10.966], [8.467, 0.976, 10.965], [1.169, 3.003, 15.744], [9.813, 1.789, 11.31], [2.967, 1.622, 6.166], [2.766, 3.223, 5.855], [8.082, 9.222, 9.133], [2.188, 3.916, 8.224], [7.782, 7.779, 9.825], [0.738, 2.551, 11.053], [8.873, 7.211, 5.607], [7.969, 4.474, 8.601], [9.904, 9.843, 5.595], [2.728, 4.519, 6.808], [0.804, 6.514, 12.268], [0.227, 0.651, 6.136], [0.451, 7.987, 6.976], [4.494, 1.259, 5.672], [6.843, 4.113, 12.573], [9.004, 10.114, 10.149], [8.038, 4.508, 10.217], [2.877, 8.462, 9.478], [1.604, 1.61, 10.045], [5.873, 8.774, 11.332], [8.563, 2.838, 6.213], [1.572, 6.328, 18.724], [8.208, 5.837, 6.183], [5.547, 3.36, 10.343], [2.876, 1.287, 7.76], [5.083, 5.79, 15.101], [8.455, 3.114, 7.826], [5.592, 3.574, 6.079], [2.525, 5.191, 10.55], [9.53, 8.482, 6.422], [0.432, 0.506, 7.751], [6.58, 5.996, 6.136], [1.726, 0.815, 5.473], [2.645, 7.787, 10.929], [4.114, 5.325, 7.07], [0.811, 6.047, 8.762], [7.326, 1.817, 5.797], [6.892, 7.47, 11.145], [9.539, 1.944, 14.47], [0.484, 1.614, 15.132], [5.467, 9.786, 10.095], [1.43, 6.865, 7.51], [2.302, 2.839, 16.939], [1.761, 5.754, 6.359], [6.57, 4.474, 11.06], [7.892, 7.465, 12.41], [8.563, 4.352, 5.527], [3.407, 6.073, 12.846], [5.712, 1.647, 7.911], [5.043, 0.822, 10.396], [5.797, 2.002, 6.34], [7.739, 0.648, 12.345], [2.737, 7.598, 8.141], [9.898, 2.016, 5.832], [8.196, 2.988, 22.713], [9.67, 9.987, 24.098], [1.504, 0.651, 14.328], [9.672, 2.987, 24.098], [1.833, 8.237, 22.995], [6.944, 7.994, 20.862], [0.466, 4.735, 24.465], [2.946, 6.487, 22.71], [8.764, 5.005, 17.08], [5.667, 6.489, 22.516], [8.525, 1.238, 24.526], [3.274, 4.737, 24.524], [8.194, 6.49, 22.714], [1.56, 4.692, 20.721], [2.98, 4.833, 18.918], [2.937, 8.087, 18.917], [0.465, 8.238, 24.468], [9.625, 8.569, 20.509], [5.666, 9.987, 22.517], [0.515, 6.643, 20.454], [4.305, 8.066, 20.527], [9.404, 10.272, 17.589], [0.419, 2.986, 22.51], [5.714, 1.237, 24.473], [2.948, 2.987, 22.709], [8.525, 8.239, 24.527], [4.42, 2.986, 24.1], [9.471, 3.419, 19.892], [7.083, 1.238, 23.002], [3.272, 1.238, 24.523], [10.128, 0.861, 19.411], [1.777, 8.164, 20.696], [7.085, 4.738, 23.0], [6.172, 1.549, 14.886], [8.25, 4.582, 18.923], [8.173, 7.873, 19.257], [0.417, 9.986, 22.511], [4.476, 4.56, 20.221], [0.417, 6.488, 22.511], [8.526, 4.74, 24.525], [5.498, 6.494, 20.314], [7.081, 8.239, 23.003], [1.835, 4.736, 22.995], [7.975, 0.358, 16.439], [7.882, 0.766, 14.388], [8.92, 10.463, 20.66], [3.244, 4.163, 16.996], [4.417, 9.987, 24.101], [7.886, 9.951, 19.054], [1.635, 8.809, 17.464], [9.327, 6.231, 19.575], [5.963, 2.981, 20.266], [1.834, 1.238, 22.994], [9.67, 6.488, 24.098], [6.986, 4.798, 20.826], [5.714, 4.737, 24.47], [4.272, 9.651, 15.73], [4.418, 6.486, 24.1], [5.669, 2.986, 22.516], [2.338, 9.957, 15.958], [1.69, 3.035, 18.484], [1.973, 1.267, 20.942], [3.272, 8.237, 24.522], [2.053, 8.439, 14.68], [0.465, 1.238, 24.465], [3.994, 9.725, 18.468], [0.345, 0.653, 16.485], [3.1, 1.478, 16.643], [0.722, 2.67, 20.236], [2.945, 9.988, 22.71], [8.194, 9.988, 22.714], [5.713, 8.237, 24.475], [5.422, 0.766, 17.035], [9.563, 4.632, 12.855], [6.796, 3.277, 18.512], [4.12, 6.481, 18.535], [8.852, 6.686, 14.653], [8.901, 9.366, 14.071], [4.176, 0.004, 20.586], [7.211, 1.28, 20.931], [4.72, 1.793, 19.335], [4.379, 3.715, 13.761], [0.655, 9.236, 12.588], [0.402, 6.692, 16.298], [6.673, 8.131, 14.727], [6.948, 6.134, 16.203], [9.134, 8.31, 17.454], [6.822, 6.441, 18.666], [4.349, 7.731, 14.222], [1.335, 3.05, 12.415]]}, "structure_after_r2SCAN": {"cell_angstrom": [10.5, 10.5, 30.0], "elements": "O O O Si O Si Si Si Si O O O Si O O Si O O Si O Si O O Si O Si O Si O Si O O O O O Si O O Si O Si O O O O O O Si O O O O O O O Si O Si Si Si Si O Si O O O O O Si O O O O Hf O Hf Hf O O O O O O O O O Hf Hf O O O Hf O Hf O O O O Hf O Hf O O O Hf O Hf Hf O O O O Hf Hf Hf O Hf Hf O Hf O O O Hf Hf Hf O O O Hf O Hf O O O O O O O O Hf O O O La Ba O O O O La O O Ba Ba Ba O La O O La O", "tags": "101001111001011111000011000010001111110101010010000100011110101101010100221221221222211121211122222122112111212212211112111122121221112121111222111111111111111111", "positions_angstrom": [[4.36, 9.02, 9.284], [8.64, 5.703, 7.754], [1.885, 9.723, 9.432], [5.654, 4.928, 6.944], [6.681, 10.021, 9.053], [5.935, 1.945, 9.56], [8.126, 7.809, 14.009], [2.27, 6.244, 11.651], [1.458, 4.726, 9.413], [6.353, 4.644, 8.39], [8.553, 8.902, 7.635], [0.306, 3.833, 10.096], [1.719, 0.686, 8.735], [7.514, 1.799, 9.929], [6.056, 6.074, 10.928], [8.497, 0.974, 10.913], [1.329, 2.752, 15.592], [9.822, 1.804, 11.289], [2.967, 1.622, 6.166], [2.766, 3.223, 5.855], [8.082, 9.222, 9.133], [2.188, 3.916, 8.224], [7.806, 7.786, 9.842], [0.759, 2.543, 11.042], [8.873, 7.211, 5.607], [7.969, 4.474, 8.601], [9.904, 9.843, 5.595], [2.728, 4.519, 6.808], [0.743, 6.413, 12.072], [0.227, 0.651, 6.136], [0.451, 7.987, 6.976], [4.494, 1.259, 5.672], [6.818, 4.125, 12.567], [9.047, 10.13, 10.082], [8.028, 4.515, 10.216], [2.888, 8.455, 9.48], [1.619, 1.611, 10.035], [5.867, 8.755, 11.328], [8.563, 2.838, 6.213], [1.886, 5.938, 18.498], [8.208, 5.837, 6.183], [5.547, 3.355, 10.334], [2.876, 1.287, 7.76], [5.023, 5.576, 14.923], [8.455, 3.114, 7.826], [5.592, 3.574, 6.079], [2.578, 5.16, 10.465], [9.53, 8.482, 6.422], [0.432, 0.506, 7.751], [6.58, 5.996, 6.136], [1.726, 0.815, 5.473], [2.672, 7.744, 10.919], [4.114, 5.325, 7.07], [0.811, 6.047, 8.762], [7.326, 1.817, 5.797], [6.887, 7.453, 11.134], [9.612, 1.83, 14.37], [0.569, 1.415, 14.953], [5.471, 9.785, 10.101], [1.43, 6.865, 7.51], [2.47, 2.507, 16.758], [1.761, 5.754, 6.359], [6.554, 4.481, 11.053], [7.845, 7.389, 12.414], [8.563, 4.352, 5.527], [3.32, 5.9, 12.788], [5.712, 1.647, 7.911], [5.058, 0.821, 10.407], [5.797, 2.002, 6.34], [7.76, 0.572, 12.258], [2.737, 7.598, 8.141], [9.898, 2.016, 5.832], [8.447, 2.572, 22.465], [9.92, 9.571, 23.849], [1.532, 0.466, 14.074], [9.922, 2.571, 23.849], [2.083, 7.821, 22.746], [7.247, 7.544, 20.604], [0.716, 4.319, 24.217], [3.196, 6.071, 22.462], [8.886, 4.546, 16.702], [5.917, 6.073, 22.268], [8.775, 0.822, 24.278], [3.524, 4.321, 24.276], [8.445, 6.074, 22.466], [1.819, 4.293, 20.498], [3.257, 4.429, 18.728], [3.247, 7.662, 18.657], [0.716, 7.822, 24.22], [9.89, 8.104, 20.271], [5.916, 9.571, 22.268], [0.755, 6.274, 20.188], [4.573, 7.638, 20.29], [9.46, 10.066, 17.384], [0.67, 2.57, 22.261], [5.964, 0.821, 24.225], [3.198, 2.571, 22.461], [8.776, 7.823, 24.278], [4.67, 2.57, 23.852], [9.732, 3.08, 19.576], [7.333, 0.822, 22.753], [3.523, 0.822, 24.275], [10.32, 0.494, 19.213], [2.045, 7.759, 20.437], [7.335, 4.322, 22.752], [6.218, 1.448, 14.73], [8.49, 4.201, 18.586], [8.452, 7.478, 18.954], [0.667, 9.57, 22.262], [4.752, 4.167, 20.022], [0.668, 6.072, 22.263], [8.776, 4.324, 24.277], [5.786, 6.084, 20.071], [7.331, 7.823, 22.755], [2.085, 4.32, 22.746], [7.979, 0.191, 16.318], [7.936, 0.688, 14.297], [9.187, 10.008, 20.463], [3.524, 3.739, 16.796], [4.667, 9.571, 23.852], [8.1, 9.541, 18.899], [1.97, 8.424, 17.209], [9.689, 5.867, 19.058], [6.244, 2.58, 20.033], [2.084, 0.822, 22.745], [9.921, 6.072, 23.849], [7.276, 4.395, 20.565], [5.965, 4.321, 24.222], [4.31, 9.446, 15.407], [4.668, 6.07, 23.852], [5.919, 2.57, 22.267], [2.39, 9.669, 15.688], [1.899, 2.709, 18.291], [2.195, 0.865, 20.694], [3.523, 7.821, 24.274], [2.061, 8.217, 14.383], [0.715, 0.822, 24.217], [4.359, 9.292, 18.24], [0.424, 0.382, 16.259], [3.16, 1.099, 16.472], [0.942, 2.305, 20.037], [3.195, 9.572, 22.462], [8.444, 9.572, 22.465], [5.963, 7.821, 24.227], [5.504, 0.496, 16.851], [9.548, 4.563, 12.799], [7.029, 2.875, 18.258], [4.431, 6.051, 18.289], [8.977, 6.538, 14.532], [8.849, 9.257, 14.026], [4.412, -0.412, 20.351], [7.474, 0.884, 20.695], [4.937, 1.431, 19.136], [4.221, 3.52, 13.605], [0.551, 9.066, 12.433], [0.55, 6.371, 16.148], [6.734, 7.829, 14.815], [6.955, 5.656, 15.939], [9.386, 8.113, 17.193], [7.106, 6.036, 18.388], [4.442, 7.546, 14.003], [1.389, 3.036, 12.388]]}, "run_times": ["melt and quench of 2 cells with the learned potential PET-MAD, 64 runs (162 atoms): 1,986 to 5,332 s each on 4 vCPUs (AMD EPYC, Intel Xeon).", "r²SCAN relaxation, 128 runs (162 atoms): 138 to 1,000 s each on 16 vCPUs (AMD EPYC, Intel Xeon).", "HSE06 single point, 4 runs (162 atoms): 457 to 751 s each on 16 vCPUs (AMD EPYC)."]}